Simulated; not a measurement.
{"step": "SiH3N(CH3)2* → SiH2N(CH3)2* + H*", "covered_by": "Br*, 8 in the cell, or 6.5 a nm²", "face": "tetragonal MoSi₂(112)", "about": "Part of a network of reactions for the thermal atomic layer deposition of MoSi2 on itself. The slab was cut from the crystal at rev-vdW-DF2's lattice (a = 3.215, c = 7.867 Å), and is 8.3 Å thick, with its lowest 57% of atoms held and Si outermost. In rev-vdW-DF2 it had the lowest surface energy of 19 endings of 9 low-index faces that aren't polar, each in its smallest cell, at chemical potentials midway between those of the film's equilibria with its two neighbouring solids. In rev-vdW-DF2's tests of this slab with Cl, CO and an adatom, a finer k-mesh than the energies' moved an energy of adsorption by up to 0.02 eV (1.8%), a wider cell (where the site was the same) by 0.03 eV (2.3%), and more held layers by 0.09 eV (7.4%), where the percentages are of those energies' mean size. Its outer atoms shift off their symmetric places, in patterns that lie within 0.02 eV a cell of one another. The film is taken to be this form of the crystal, though it may grow in another, or be amorphous.", "method": "Plane-wave PAW DFT in our DFT code. rev-vdW-DF2 made the structures and vibrations, from starts that learned potentials proposed, and r²SCAN+rVV10, optB88-vdW and RPBE are single points on those structures. optB88-vdW is close kin to rev-vdW-DF2, so their agreement shows little. RPBE has no dispersion, so it binds large fragments too weakly, to the slab and to each other. A star marks what is adsorbed. Energies are electronic, with no zero-point energy unless they say so. PET-MAD ran with D3 dispersion. The slab is Mo24Si60, with its lowest 48 atoms held, in a cell of 1.24 nm² by 27.5 Å, with a dipole correction. Its k-mesh is 2×2 shifted for structures and 3×3 for energies, which are extrapolated from a Gaussian smearing of 0.2 eV. Each energy had a search for lower electronic states. rev-vdW-DF2's also tested for a magnet, and the other methods have spin only where it found one. In a bond or a structure the slab's atoms are marked (s) and the layer's (l), and z is from the slab's highest atom under the layer alone. Atoms count as bonded within 1.22 times the sum of their covalent radii plus 0.1 Å, and hollows of different stacking aren't told apart. Wavenumbers are with the slab held still, so by the reduced mass the stretch of a bond to one of its atoms is too low, by up to about half where that atom is much the lighter. The layer is held still too, so the stretch of a heavy atom's bond to one of its light atoms can be several times too low. The layer's copies are spectators, and whatever the equation names is added to them. Every structure has that same count, which stay whole on the slab but are arranged anew, and its energy is taken against the layer alone, as its own search arranged it, which needn't be the lowest way. What is added can squeeze the spectators into the rest of a small cell, which can cost more than on a wide face at this coverage. Only a metal atom that is added, bare or in a complex, may bond to spectators, and not if one of its ligands is their like. Any other bond to one counts as another species, and so as another step. Whether such a layer would form, or last at a process's temperature, isn't tested here. Each reactant and product is at its lowest found, in a cell of its own with the whole layer. But SiH3N(CH3)2* was sought by landing the free molecule, so a lower form may lie behind a barrier. A path may pass through such a form, and the values still count from the given one.", "the_layer_alone_in_rev-vdW-DF2": {"copies_by_their_bonds": {"Br to 1 Si": 6, "Br to 1 Mo and 1 Si": 2}, "it_rebuilds_the_face": "It moves atoms of the slab by up to about 0.9 Å."}, "search": "The learned potential PET-MAD began 18 scans and 40 guesses with the bonds half made, tried tops in 112 further arrangements of the spectators, and refined the lowest. DFT tried 3 of its lowest paths, and a lower one may exist. Moves between sites, of the spectators too, are taken to be faster than the step.", "known_errors": ["Against 15 barriers of small molecules on Ru, Rh, Ir and NiAl, derived from measurements (three are those of functionals that match molecular beams, one of them RPBE), the mean absolute error was 0.41 eV (46% of the mean size) in rev-vdW-DF2, 0.50 (55%) in r²SCAN+rVV10, 0.35 (39%) in optB88-vdW and 0.16 (18%) in RPBE. On average rev-vdW-DF2 put the 7 from the gas 0.56 eV (77%) too low, the 5 splittings on the surface 0.29 eV (31%) too low and the 3 recombinations 0.28 eV (22%) too high. In rev-vdW-DF2, 29 differences between them of over 0.2 eV (0.87 on average) were 58% off, and 86% had the right sign. So rev-vdW-DF2 missed our pass mark (0.2 eV and 25%, with differences under 50% off and 85% right in sign). RPBE met it. Trends between faces are barely tested. No measured case had a halogen, a precursor or a large ligand, or was on Mo or a silicide.", "That check is of clean faces. Among spectators only two values were checked, water's binding among O on Ru and CO's barrier to burning among O on Rh (with 0.44 of a layer, against the measured 0.5), and the mean absolute error was 0.18 eV (20% of the mean size) in rev-vdW-DF2, 0.33 (37%) in r²SCAN+rVV10, 0.18 (21%) in optB88-vdW and 0.27 (30%) in RPBE. These are too few for a pass.", "A lower arrangement may exist. A fragment that is no step's reactant has seldom had such a start.", "Of 161 random states and tops on covered faces, a search twice as long from another seed found one lower by over 0.1 eV for 29 (18%), by 1.12 eV at most, and only a higher one for 25. It found one for 1 of the 2 that had none.", "In 14 random cases with no spin in the narrower cells, VASP's r²SCAN+rVV10 gave the saddles' heights over their two ends within 0.008 eV of this program's on average (1.0% of their mean size), and 0.04 eV at worst."], "outcome": "The top is a saddle that was converged on DFT's forces, with a negative curvature along its mode. DFT relaxations from its two sides gave the structures before and after it. Those could stop at 0.05 eV/Å, so either may be a shelf and no true minimum.", "top_above_the_reactants_eV": {"covered": {"rev-vdW-DF2": 1.04, "r²SCAN+rVV10": 1.15, "optB88-vdW": 1.03, "RPBE": 0.35, "range": "0.80 eV, 90% of their mean size (0.12 eV without RPBE)"}, "clean": {"rev-vdW-DF2": 0.41, "r²SCAN+rVV10": 0.48, "optB88-vdW": 0.47, "RPBE": 0.45}}, "top_above_the_free_molecule_eV": {"covered": {"rev-vdW-DF2": 0.59, "r²SCAN+rVV10": 0.53, "optB88-vdW": 0.5, "RPBE": 1.96, "range": "1.46 eV, 163% of their mean size (0.09 eV without RPBE)", "signs": "agree"}, "clean": {"rev-vdW-DF2": -0.87, "r²SCAN+rVV10": -0.9, "optB88-vdW": -0.84, "RPBE": 0.22}}, "rise_of_the_top_from_the_clean_face_eV": {"rev-vdW-DF2": 1.46, "r²SCAN+rVV10": 1.44, "optB88-vdW": 1.33, "RPBE": 1.74, "range": "0.41 eV, 27% of their mean size (0.13 eV without RPBE)", "signs": "agree"}, "rates": {"about": "By transition-state theory, at kT/h over the highest in free energy of the top and the two sides, with no tunnelling, diffusion or count of equivalent paths. Where two fragments meet, a constant is per site, and is to be multiplied by both coverages. The adsorbate's atoms vibrate harmonically on a rigid slab, with imaginary modes and those under 50 cm⁻¹ raised to that, which understates the entropy of what is loosely bound. They leave out the layer's own vibrations and the entropy of its arrangements. The products apart have no energy here, so no rise to them is counted.", "°C": [200, 300, 400], "forward": {"rev-vdW-DF2_zero_point_change_to_the_top_eV": -0.09, "rev-vdW-DF2_prefactor_over_the_top_at_300_°C_per_s": "6.2e+13", "log10_rate_constant_per_s": {"rev-vdW-DF2": [3.6, 5.4, 6.7], "r²SCAN+rVV10": [2.5, 4.5, 6.0], "optB88-vdW": [3.8, 5.6, 6.9], "RPBE": [11.0, 11.6, 12.0], "range": [8.5, 7.1, 6.0], "range_without_RPBE": [1.3, 1.1, 0.9]}}, "from_the_gas": {"about": "Of an ideal gas that is trapped at every collision, and then either leaves or takes this step, on 15 sites a nm². It assumes a free way to where the path begins, which may be a ready hole in the layer, so the real chance may be orders of magnitude lower.", "collisions_per_site_and_s_at_10_Pa": [9300.0, 8500.0, 7800.0], "log10_chance_per_collision_if_the_way_in_is_free": {"rev-vdW-DF2": [-11.4, -10.2, -9.2], "r²SCAN+rVV10": [-10.8, -9.7, -8.8], "optB88-vdW": [-10.4, -9.4, -8.6], "RPBE": [-26.1, -22.3, -19.5], "range": [15.7, 12.9, 10.9], "range_without_RPBE": [1.0, 0.8, 0.6]}}}, "in_rev-vdW-DF2": {"apart": {"SiH3N(CH3)2*": "N to 1 Si", "H*": "H to 1 Mo"}, "along_the_path": {"before": {"eV_against_the_top_on_the_structures_mesh": -0.91, "parting_Si10–H13_Å": 1.53, "bonded": "no bond to the slab"}, "top": {"eV_against_the_top_on_the_structures_mesh": 0.0, "parting_Si10–H13_Å": 2.12, "bonded": "Si to 1 Si; H to 1 Si"}, "after": {"eV_against_the_top_on_the_structures_mesh": -0.69, "parting_Si10–H13_Å": 2.83, "bonded": "Si to 1 Si; H to 1 Mo and 1 Si"}}, "at_the_top": {"bonds_to_the_slab_Å": {"Si10–Si(s)": [2.7], "H13–Si(s)": [1.55]}, "own_bonds_Å": {"C1–N5": 1.46, "N5–C6": 1.46, "N5–Si10": 1.71, "Si10–H11": 1.49, "Si10–H12": 1.49}, "bader_charge_e": -0.2, "bader_charges_e": {"C1": 0.34, "N5": -1.45, "C6": 0.35, "Si10": 2.33}, "work_function_eV": {"the_layer_alone": 5.46, "with_it": 4.63}, "wavenumbers_cm-1": "257i 48 73 94 112 141 161 206 244 300 314 373 449 661 678 731 777 888 993 1049 1078 1125 1167 1277 1399 1420 1425 1434 1443 1467 1807 2142 2184 2896 2902 2940 2947 3032 3039", "to_the_nearest_spectators_Å": ["H2–Br(l) 2.68", "H11–Br(l) 2.94", "Si10–Br(l) 3.47"], "structure_Å": "C1 0.00 0.00 3.95; H2 -0.76 0.17 3.18; H3 0.32 -1.06 3.90; H4 -0.47 0.17 4.94; N5 1.14 0.89 3.77; C6 2.23 0.62 4.70; H7 1.85 0.68 5.73; H8 2.64 -0.39 4.54; H9 3.03 1.35 4.58; Si10 1.20 2.07 2.54; H11 -0.07 2.84 2.47; H12 2.44 2.86 2.75; H13 0.02 1.03 1.11; Si(s) 0.99 1.35 -0.06; Br(l) -3.19 0.79 2.25; Br(l) -2.55 4.42 2.28; Br(l) 1.17 5.31 1.30"}}, "notes": ["In RPBE the reactant lies above the free molecule at this structure, so barriers and rates from that state mean little there."], "notes_on_the_results": {"doubts": ["SiH3N(CH3)2*, with the layer, moves an atom of the slab by about 0.97 Å, so it doesn't simply lie on the face as that was cut.", "H*, with the layer, moves an atom of the slab by about 0.88 Å, so it doesn't simply lie on the face as that was cut.", "The top, with the layer, moves an atom of the slab by about 0.91 Å, so it doesn't simply lie on the face as that was cut."]}, "run_times": ["a search for a fragment's layers with the learned potential PET-MAD (102 atoms): 2,178 s on 16 vCPUs (AMD EPYC).", "anneals by molecular dynamics, and relaxations with a learned potential, and not DFT (92 atoms): 84 s on one shared H100.", "relaxations with a learned potential, and not DFT (92 atoms): 2 s on one shared H100.", "rev-vdW-DF2 relaxation of a slab in our DFT code, 5 runs (92 atoms): 51 to 86 s each on 16 vCPUs (AMD EPYC).", "rev-vdW-DF2 single point on a slab in our DFT code, with a search for lower electronic states, 4 runs (92 to 105 atoms): 41 to 353 s each on 16 vCPUs (AMD EPYC, Intel Xeon).", "a search for a fragment's poses with the learned potential PET-MAD (97 atoms): 1,043 s on 16 vCPUs (AMD EPYC).", "a search for a step's saddles with the learned potential PET-MAD, 2 runs (97 to 105 atoms): 1,905 to 2,221 s each on 16 vCPUs (AMD EPYC, Intel Xeon).", "a search for a fragment's poses among spectators with the learned potential PET-MAD (105 atoms): 729 s on 16 vCPUs (AMD EPYC).", "rev-vdW-DF2 search for a saddle and its ends in our DFT code, with the learned potential PET-MAD choosing the steps (105 atoms): 727 s on 16 vCPUs (AMD EPYC).", "r²SCAN+rVV10 single point on a slab in our DFT code, with a search for lower electronic states, 2 runs (92 to 105 atoms): 133 to 217 s each on 16 vCPUs (AMD EPYC, Intel Xeon).", "optB88-vdW single point on a slab in our DFT code, with a search for lower electronic states, 2 runs (92 to 105 atoms): 49 to 107 s each on 16 vCPUs (AMD EPYC, Intel Xeon).", "RPBE single point on a slab in our DFT code, with a search for lower electronic states, 2 runs (92 to 105 atoms): 46 to 52 s each on 16 vCPUs (AMD EPYC, Intel Xeon).", "rev-vdW-DF2 force constants of an adsorbate by finite differences in our DFT code, 3 runs (105 atoms): 410 to 586 s each on 16 vCPUs (Intel Xeon)."]}